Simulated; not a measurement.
{"formula": "SiSe2", "space_group": "P2_1/c", "property": "point defect", "of": {"defect": "Se vacancy", "site": ["Se", "4e", 0.1617, 0.0274, 0.2011]}, "method": {"name": "r²SCAN+rVV10 supercell at one k-point, searched from several starting structures in PBEsol, corrected for its size, and set against HSE06's band edges", "program": "VASP 6.6.1, with our DFT code for the band edges and the permittivity, and pydefect 0.10.1 for the correction", "known_error": "Seven anion vacancies' levels were 0.6 eV from measured ones on average; formation energies were 0.5 eV off for Schottky and Frenkel pairs, nearly all in halides, and a like calculation of neutral oxygen vacancies was 0.8 eV off."}, "notes": ["Charges from +2 to 0 were calculated, in a supercell of 96 atoms whose images lie 13.7 Å apart. There, at one mean-value k-point, away from Γ, VASP relaxed ten defect structures with PBEsol, and then, with r²SCAN+rVV10, the best at each charge that the defect held. A relaxation stops, often at its first step in the second functional, once it is predicted to gain under 4 meV more in the first or 8 meV in the second, and that gain is counted. One that runs out of steps may have up to 50 meV left. The size correction (after Kumagai and Oba) uses a static permittivity of 4.4 to 8.0 by axis. Of three sites it is on the one that is lowest at a charge of +2, by 0.14 and 0.74 eV in PBEsol. Its other charges were started only there, and on another site its levels may differ. Of the eight sites that Se has, only three were calculated.", "The remaining notes are on the crystal's structure and ground state.", "A crystal with this formula and space group has been made, but this one began from another, predicted structure, and needn't have the same arrangement of atoms.", "The gap in r²SCAN+rVV10 is typically 20 to 30% too narrow, by our tests."], "caution": "Some of these results are doubtful; see the notes after them.", "structure": {"cell": {"a": 6.877, "b": 16.45, "c": 11.982, "beta": 90.69}, "sites": [["Si", "4e", 0.1616, 0.1543, 0.2789], ["Si", "4e", 0.1658, 0.5034, 0.2927], ["Si", "4e", 0.3355, 0.1507, 0.7227], ["Si", "4e", 0.336, 0.693, 0.2247], ["Se", "4e", 0.0888, 0.6707, 0.0996], ["Se", "4e", 0.1617, 0.0274, 0.2011], ["Se", "4e", 0.161, 0.2467, 0.1384], ["Se", "4e", 0.2236, 0.1119, 0.8938], ["Se", "4e", 0.281, 0.0347, 0.6219], ["Se", "4e", 0.3324, 0.6092, 0.3757], ["Se", "4e", 0.3379, 0.676, 0.7879], ["Se", "4e", 0.4177, 0.171, 0.3986]], "relaxed_in": "r²SCAN+rVV10", "starting_structure": "a guess, made by putting other elements into another crystal's structure, and relaxing or resizing it with learned potentials"}, "values": {"host_band_gap_eV": 3.09, "stable_charges": [2, 0], "further_charges_may_be_stable": true, "transition_levels": [{"charges": "+2/0", "above_valence_band_eV": 0.24, "below_conduction_band_eV": 2.85}], "formation_energy_with_fermi_level_at_valence_band_top_eV": {"+2": 0.61, "+1": 1.68, "0": 1.09}, "formation_energy_with_fermi_level_in_mid_gap_eV": 1.09, "growth_for_these_energies": {"favours_the_defect": "most", "chemical_potentials_from_elements_at_0_K_eV": {"Se": -0.75}, "in_equilibrium_with": ["elemental Si"]}, "opposite_growth": {"chemical_potentials_from_elements_at_0_K_eV": {"Se": 0.0}, "in_equilibrium_with": ["elemental Se"], "adds_to_formation_energy_eV": 0.75}}, "ground_state": {"method": "r²SCAN+rVV10", "program": "our DFT code", "energy_above_hull_meV_per_atom": 0, "magnetic_order": "none"}, "notes_on_the_results": {"notes": ["Aligned by the mean electrostatic potential, HSE06's valence-band top lies 0.32 eV below r²SCAN+rVV10's, and its conduction-band bottom 0.23 eV above r²SCAN+rVV10's, whose gap is 2.54 eV with the supercell's settings. Unless it is said below, a deep level stays put while those edges move, so its depth changes by that edge's shift.", "The level (+2/0) takes more than one electron at once (negative U), and there the charge +1 lies 0.83 eV higher.", "At a charge of +2, one Si atom nearby moves 1.6 Å away from the site, and then has 4 Se at 2.24 to 2.47 Å, while one other Si atom moves 0.8 Å away from the site. At a charge of 0, its 2 nearest Si (at first 2.29 Å away) move about 0.2 Å inwards.", "No run was made at a negative charge, since the search stops where PBEsol shows no level of the defect's own for more electrons, so such a state isn't ruled out. That near the valence-band top, and at so high a charge, (+2/0) may not lie in the gap at all, given the error of the correction for the cell's size.", "A separate search, for the crystal's doping limits, found this defect lower, with a formation energy at the valence-band top of 3.89 eV at a charge of −1 and 6.80 eV at −2, though perhaps on another site. So a stable charge or a level may be missing or wrong here.", "The level (+2/0) lies inside r²SCAN's own valence band, and would leave the gap if it moved with that edge to HSE06's. Only the nearest neighbours are listed, so longer bonds may be left out. HSE06 often makes so wide a gap too narrow, by a few tenths of an eV or, in the widest, by over 2 eV, so levels may lie further from one edge or both than is given, and one just inside the true gap may be missed. The edges' error also passes into the formation energies of charged states, and of those with a shallow or localised carrier."]}, "run_times": {"this_property": ["Our DFT code, r²SCAN single point, 2 runs (48 atoms): 16 s (8 k-points) and 29 s (36 k-points) on 16 vCPUs (AMD EPYC).", "Our DFT code, r²SCAN single point with band energies, 3 runs (48 atoms): from 18 s (20 k-points, bands at 4 k-points) to 36 s (8 k-points, bands at 28 k-points) on 16 vCPUs (AMD EPYC), summing to 75 s.", "Our DFT code, HSE06 single point with band energies (48 atoms, 4 k-points, bands at 1 k-point): 6.7 min on 32 vCPUs (Intel Xeon).", "Our DFT code, r²SCAN DFPT Γ-point phonons, permittivity and Born charges with their ground state (48 atoms, 12 k-points, 24-point k-mesh for the density and further k-points of its own for the field's response): 7.5 min on 16 vCPUs (AMD EPYC).", "pydefect, finite-size charge corrections, 8 runs: 2 to 3 s each on 4 vCPUs, summing to 22 s.", "Its runs, timed or not, include those on the perfect crystal, and any on an element, but not those behind its hull of competing phases."]}}